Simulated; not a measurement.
{"material": "amorphous SiO₂/largely crystalline HfO₂ with an oxide layer of 75% La and 25% P", "family": "dipole layers between amorphous silica and largely crystalline hafnia", "design": {"dopant": "La", "codopant": "P", "share": 25}, "added_cations_1e14_per_cm2": {"La": 5.44, "P": 1.81}, "method": "Learned potentials made this structure. NEP89 quenched the two films, and PET-MAD relaxed them, and then, with every mass set to 25 u, melted the middle of the stack at 5000 K, held it at 3200 K for 4.5 ps, cooled it to 1400 K in 9 ps and then to 100 K, and relaxed it. r²SCAN at 500 eV (PAW, Γ point, dipole correction) then relaxed it for up to 12 steps, towards 0.12 eV/Å. Atoms tagged 0 stayed where the potentials put them, and those tagged 2 moved as one body. The undoped stacks' and crystalline oxides' values were calculated beforehand in the DFT code, with the same PAW files. A threshold shift is the vacuum step of a blank, which is the same stack with a layer of HfO₂, less this stack's. In trials with P alone, no chain of bonds joined the silica to the hafnia in 3 of 16 cells. The shift of such a cell is that of two separate faces with the oxide between them, and not of a bonded gate stack.", "check_against_measurements": "This method missed its check: for six elements, differences between mean shifts were 0.32 V off, where 0.25 was allowed and predicting no change gives 0.44. That supports a large change's direction, and not its size. The other quantities are unchecked. No measured shift was compared for P.", "limits": "There is no silicon channel, gate metal or fixed charge, and the layer was put at the interface by hand. The potentials have no explicit long-range electrostatics. PET-MAD's energies favour large dipoles more than r²SCAN's do, so it probably exaggerates differences between layers. The slab's free faces can set its gap. The melt's height is fixed by an assumed volume for each oxide, which the added thickness mostly repeats.", "note": "This is one small glass. Its step scatters from glass to glass by 0.6 to 1.2 V, depending on the layer, so only the mean of many is a prediction. A state's shares are as the DFT code divides it among the atoms, and another division would give other shares.", "zero_of_the_shifts": "The blank only adds HfO₂ to HfO₂, which should shift nothing, yet its vacuum step lies 0.26 ± 0.05 V from that of the stack with no layer, for an unknown cause. So the zero of these shifts is unsure by about that much, and those from the blank were mostly more negative than the measured ones.", "threshold_shift_of_all_cells_V": {"mean": -0.515, "standard_error": 0.074, "cells": 128, "mean_from_the_stack_with_no_layer": -0.25}, "r2SCAN": {"vacuum_step_hafnia_less_silica_eV": -0.099, "slab_gap_eV": 3.109, "highest_filled_state_shares": {"O": 0.95, "Si": 0.0, "Hf": 0.02, "La": 0.02, "P": 0.0}, "lowest_empty_state_shares": {"O": 0.54, "Si": 0.46, "Hf": 0.0, "La": 0.0, "P": 0.0}, "threshold_shift_V": -1.191, "largest_force_left_eV_per_angstrom": 0.078, "dopants": {"La": {"effective_coordination_number": 5.64, "oxygen_bond_angstrom": 2.454, "share_of_its_oxygens_on_Si": 0.35, "share_of_its_oxygens_on_Hf": 0.5}, "P": {"effective_coordination_number": 3.96, "oxygen_bond_angstrom": 1.539, "share_of_its_oxygens_on_Si": 0.12, "share_of_its_oxygens_on_Hf": 0.38}}, "Si_O_Si_bridges": 43, "oxygens_on_one_Si": 9, "O_O_bonds": 0}, "structure_from_the_learned_potentials": {"cell_angstrom": [10.5, 10.5, 30.0], "elements": "O Si O Si O O O Si Si Si Si O O O O O O O Si O O O O O O O O Si Si O O O Si Si Si Si O O O O O Si O Si Si O O Si O O O Si Si Si O O Si O O O O O O O O O O Si Si O O Si O O O Hf Hf O O O O Hf Hf O O Hf O O O Hf Hf O Hf O O O O O O Hf Hf Hf O Hf Hf O O O O O O O O O Hf Hf Hf O O O O Hf Hf O O O Hf O O Hf O Hf Hf O Hf O O O O Hf O O O O La O O O La O La P O O La O O O O La P O O La O O", "tags": "0001110010001000011100110010001011000011000011100001111111001111101111101221112211222212211111211122221112111111111222212222221111212121221222221111111111111111111111", "positions_angstrom": [[5.39, 8.342, 5.95], [2.246, 3.444, 6.034], [2.34, 6.485, 8.018], [2.522, 9.162, 11.474], [8.342, 2.694, 10.481], [5.909, 9.222, 13.244], [1.194, 2.421, 5.316], [0.856, 8.887, 6.532], [7.904, 4.232, 10.176], [4.861, 2.137, 6.648], [2.404, 6.354, 6.389], [0.125, 1.775, 7.641], [9.671, 9.239, 10.491], [1.341, 10.381, 6.095], [5.27, 7.155, 8.266], [6.27, 3.005, 6.66], [5.158, 4.375, 8.509], [3.846, 2.858, 10.618], [2.622, 1.646, 11.058], [4.656, 4.552, 13.01], [3.773, 2.955, 5.741], [7.704, 4.504, 8.544], [9.539, 0.702, 12.144], [7.247, 4.781, 13.366], [3.962, 6.274, 6.02], [1.108, 8.76, 8.13], [2.417, 8.122, 10.225], [6.443, 4.4, 7.513], [5.823, 9.786, 6.564], [7.312, 9.922, 5.975], [7.559, 0.266, 10.543], [1.628, 7.661, 5.794], [6.155, 9.065, 14.872], [5.968, 5.155, 12.365], [0.986, 2.712, 8.621], [5.941, 8.342, 9.121], [6.418, 5.698, 6.521], [5.719, 9.681, 8.192], [3.15, 0.113, 11.008], [1.109, 9.446, 12.187], [4.353, 1.982, 8.2], [0.433, 1.247, 6.138], [5.031, 0.62, 6.09], [8.786, 10.09, 6.528], [9.973, 9.579, 12.091], [5.305, 8.59, 10.577], [3.586, 8.42, 12.472], [1.553, 7.498, 9.032], [9.752, 8.802, 6.264], [9.444, 0.815, 5.676], [1.853, 4.984, 5.699], [7.509, 3.24, 13.954], [0.11, 5.19, 10.296], [5.183, 8.246, 12.165], [2.164, 2.155, 12.455], [6.642, 10.032, 18.747], [8.22, 1.426, 11.519], [6.486, 3.003, 15.145], [0.121, 3.906, 9.269], [8.699, 10.322, 8.143], [7.543, 8.288, 9.332], [9.036, 5.213, 10.772], [5.844, 6.773, 12.312], [0.307, 6.613, 9.536], [1.661, 1.816, 9.763], [2.088, 3.343, 7.633], [1.226, 4.964, 11.384], [8.391, 9.67, 9.613], [4.39, 3.183, 9.2], [6.462, 4.56, 10.898], [7.41, 2.095, 12.787], [5.295, 6.881, 6.664], [0.755, 6.372, 13.902], [7.802, 0.543, 24.68], [7.474, 9.293, 22.866], [3.084, 6.338, 19.153], [5.495, 9.202, 20.234], [0.841, 7.555, 21.082], [10.243, 0.548, 24.629], [4.946, 9.3, 22.67], [6.113, 0.522, 21.094], [8.031, 4.15, 17.941], [1.112, 4.043, 23.155], [2.551, 4.042, 24.682], [4.992, 7.548, 24.628], [8.948, 5.793, 24.255], [0.976, 0.446, 20.99], [7.802, 4.043, 24.684], [2.225, 2.293, 22.867], [10.256, 2.219, 20.433], [2.996, 9.178, 16.499], [7.544, 2.032, 17.596], [10.157, 9.287, 20.554], [0.561, 9.581, 18.699], [2.552, 0.542, 24.681], [9.242, 8.655, 13.163], [7.827, 5.297, 16.344], [4.821, 7.308, 19.332], [7.474, 2.294, 22.868], [3.697, 5.792, 24.256], [3.698, 9.292, 24.255], [6.362, 4.045, 23.156], [6.567, 7.583, 21.037], [6.162, 5.755, 20.112], [0.297, 7.648, 17.903], [2.224, 9.293, 22.867], [3.99, 4.867, 20.237], [6.151, 4.838, 18.292], [2.758, 0.471, 17.212], [8.552, 2.901, 19.761], [0.946, 5.901, 18.977], [6.252, 3.979, 21.074], [0.568, 1.861, 18.68], [1.714, 8.342, 15.231], [7.19, 1.352, 19.599], [1.111, 0.543, 23.156], [8.948, 2.294, 24.257], [10.243, 4.048, 24.625], [10.197, 2.3, 22.671], [9.455, 7.729, 19.456], [7.803, 7.543, 24.681], [1.112, 7.543, 23.153], [8.947, 9.293, 24.256], [2.552, 7.542, 24.679], [10.196, 9.302, 22.669], [10.196, 5.802, 22.67], [2.161, 0.479, 19.216], [2.824, 2.293, 19.731], [3.683, 9.866, 19.804], [10.121, 5.895, 20.526], [2.224, 5.792, 22.867], [4.47, 2.946, 20.622], [6.362, 7.543, 23.155], [5.392, 2.186, 19.084], [6.361, 0.543, 23.155], [3.425, 5.366, 17.589], [7.475, 5.792, 22.869], [10.243, 7.548, 24.626], [2.424, 7.965, 17.929], [3.697, 2.292, 24.257], [4.947, 2.299, 22.673], [4.992, 4.047, 24.628], [4.993, 0.545, 24.627], [4.946, 5.802, 22.671], [8.846, 10.461, 16.987], [3.006, 6.165, 15.004], [0.826, 6.292, 16.355], [8.307, 5.444, 19.635], [5.304, 5.192, 16.006], [9.106, 3.43, 14.402], [2.026, 3.512, 17.412], [10.099, 2.9, 15.499], [9.488, 8.282, 16.564], [4.732, 9.425, 15.675], [5.397, 1.477, 16.617], [9.974, 1.394, 15.594], [8.939, 0.367, 20.247], [7.105, 10.224, 15.486], [3.965, 3.157, 16.257], [8.801, 6.884, 14.706], [1.605, 6.768, 15.095], [9.836, 3.581, 16.862], [1.017, 3.337, 15.118], [2.323, 4.316, 13.209], [0.504, 4.068, 20.946], [6.548, 7.536, 15.182]]}, "structure_after_r2SCAN": {"cell_angstrom": [10.5, 10.5, 30.0], "elements": "O Si O Si O O O Si Si Si Si O O O O O O O Si O O O O O O O O Si Si O O O Si Si Si Si O O O O O Si O Si Si O O Si O O O Si Si Si O O Si O O O O O O O O O O Si Si O O Si O O O Hf Hf O O O O Hf Hf O O Hf O O O Hf Hf O Hf O O O O O O Hf Hf Hf O Hf Hf O O O O O O O O O Hf Hf Hf O O O O Hf Hf O O O Hf O O Hf O Hf Hf O Hf O O O O Hf O O O O La O O O La O La P O O La O O O O La P O O La O O", "tags": "0001110010001000011100110010001011000011000011100001111111001111101111101221112211222212211111211122221112111111111222212222221111212121221222221111111111111111111111", "positions_angstrom": [[5.39, 8.342, 5.95], [2.246, 3.444, 6.034], [2.34, 6.485, 8.018], [2.578, 9.157, 11.437], [8.375, 2.661, 10.39], [6.003, 9.229, 13.125], [1.194, 2.421, 5.316], [0.856, 8.887, 6.532], [7.951, 4.209, 10.156], [4.861, 2.137, 6.648], [2.404, 6.354, 6.389], [0.125, 1.775, 7.641], [9.722, 9.233, 10.432], [1.341, 10.381, 6.095], [5.27, 7.155, 8.266], [6.27, 3.005, 6.66], [5.158, 4.375, 8.509], [3.855, 2.835, 10.617], [2.638, 1.61, 11.035], [4.776, 4.518, 13.016], [3.773, 2.955, 5.741], [7.704, 4.504, 8.544], [9.628, 0.729, 12.045], [7.363, 4.81, 13.278], [3.962, 6.274, 6.02], [1.108, 8.76, 8.13], [2.453, 8.099, 10.206], [6.443, 4.4, 7.513], [5.823, 9.786, 6.564], [7.312, 9.922, 5.975], [7.587, 0.238, 10.543], [1.628, 7.661, 5.794], [6.256, 9.072, 14.752], [6.048, 5.147, 12.324], [0.986, 2.712, 8.621], [5.941, 8.342, 9.121], [6.418, 5.698, 6.521], [5.719, 9.681, 8.192], [3.206, 0.095, 10.934], [1.166, 9.474, 12.125], [4.353, 1.982, 8.2], [0.433, 1.247, 6.138], [5.031, 0.62, 6.09], [8.786, 10.09, 6.528], [10.035, 9.602, 12.025], [5.287, 8.6, 10.547], [3.627, 8.423, 12.454], [1.553, 7.498, 9.032], [9.752, 8.802, 6.264], [9.444, 0.815, 5.676], [1.853, 4.984, 5.699], [7.639, 3.27, 13.873], [0.152, 5.186, 10.29], [5.219, 8.237, 12.125], [2.199, 2.08, 12.448], [6.8, 10.115, 18.504], [8.281, 1.421, 11.464], [6.625, 3.04, 15.063], [0.121, 3.906, 9.269], [8.699, 10.322, 8.143], [7.545, 8.282, 9.324], [9.081, 5.178, 10.787], [5.864, 6.752, 12.218], [0.304, 6.619, 9.535], [1.668, 1.806, 9.748], [2.088, 3.343, 7.633], [1.346, 4.934, 11.283], [8.41, 9.652, 9.606], [4.41, 3.176, 9.211], [6.5, 4.524, 10.864], [7.495, 2.12, 12.719], [5.295, 6.881, 6.664], [0.84, 6.341, 13.669], [7.994, 0.565, 24.44], [7.665, 9.315, 22.626], [3.261, 6.44, 18.93], [5.676, 9.241, 19.984], [1.049, 7.577, 20.836], [10.434, 0.57, 24.389], [5.137, 9.321, 22.43], [6.315, 0.519, 20.874], [8.179, 4.181, 17.759], [1.303, 4.065, 22.915], [2.743, 4.064, 24.442], [5.184, 7.569, 24.388], [9.139, 5.815, 24.015], [1.16, 0.461, 20.755], [7.993, 4.065, 24.444], [2.416, 2.315, 22.627], [10.43, 2.241, 20.213], [3.027, 9.255, 16.186], [7.678, 2.08, 17.438], [10.328, 9.321, 20.328], [0.725, 9.603, 18.465], [2.744, 0.564, 24.441], [9.284, 8.692, 13.081], [7.998, 5.325, 16.158], [5.016, 7.359, 19.076], [7.666, 2.316, 22.628], [3.888, 5.814, 24.016], [3.889, 9.313, 24.015], [6.553, 4.066, 22.916], [6.741, 7.623, 20.802], [6.324, 5.796, 19.89], [0.445, 7.679, 17.682], [2.416, 9.315, 22.627], [4.131, 4.932, 19.992], [6.301, 4.847, 18.094], [2.901, 0.522, 16.982], [8.728, 2.957, 19.584], [1.122, 5.931, 18.73], [6.406, 4.002, 20.829], [0.724, 1.877, 18.461], [1.728, 8.371, 14.956], [7.357, 1.432, 19.421], [1.302, 0.565, 22.916], [9.139, 2.315, 24.017], [10.434, 4.07, 24.385], [10.388, 2.322, 22.431], [9.631, 7.755, 19.256], [7.994, 7.565, 24.441], [1.303, 7.565, 22.913], [9.139, 9.315, 24.016], [2.743, 7.563, 24.439], [10.387, 9.324, 22.43], [10.387, 5.824, 22.43], [2.331, 0.507, 18.979], [2.977, 2.334, 19.475], [3.853, 9.902, 19.59], [10.314, 5.918, 20.296], [2.416, 5.814, 22.627], [4.595, 3.012, 20.411], [6.553, 7.565, 22.915], [5.524, 2.206, 18.914], [6.552, 0.564, 22.915], [3.593, 5.48, 17.368], [7.666, 5.814, 22.629], [10.434, 7.57, 24.386], [2.586, 8.032, 17.632], [3.888, 2.314, 24.017], [5.138, 2.321, 22.433], [5.183, 4.069, 24.388], [5.184, 0.566, 24.387], [5.137, 5.824, 22.432], [8.927, 10.459, 16.866], [3.093, 6.229, 14.766], [0.918, 6.311, 16.114], [8.48, 5.484, 19.414], [5.425, 5.221, 15.826], [9.248, 3.447, 14.258], [2.149, 3.596, 17.274], [10.23, 2.888, 15.358], [9.59, 8.297, 16.402], [4.812, 9.43, 15.499], [5.485, 1.496, 16.492], [10.067, 1.392, 15.434], [9.113, 0.396, 19.985], [7.187, 10.245, 15.347], [4.063, 3.205, 16.096], [8.921, 6.857, 14.59], [1.68, 6.796, 14.847], [9.978, 3.592, 16.706], [1.15, 3.311, 14.977], [2.435, 4.273, 13.129], [0.698, 4.09, 20.695], [6.638, 7.542, 15.044]]}, "run_times": ["melt and quench of 2 cells with the learned potential PET-MAD, 64 runs (166 atoms): 2,518 to 6,995 s each on 4 vCPUs (AMD EPYC, Intel Xeon).", "r²SCAN relaxation, 128 runs (166 atoms): 120 to 967 s each on 16 vCPUs (AMD EPYC, Intel Xeon).", "HSE06 single point, 4 runs (166 atoms): 465 to 1,938 s each on 16 vCPUs (AMD EPYC, Intel Xeon)."]}